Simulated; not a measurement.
{"formula": "CrFeB", "space_group": "C2/m", "property": "plasma frequency and Fermi velocity", "method": {"name": "r²SCAN", "program": "The DFT code and BoltzTraP2 26.3.1", "known_error": "In our tests on 28 metals, its plasma frequencies missed the measured ones by 13% in the median and were mostly too high, most of all in the magnets Fe and FeSn, at 1.7 and 2.6 times the measured."}, "notes": ["BoltzTraP2 interpolated the bands from 1366 irreducible k-points. The sums over the Fermi surface are at 300 K, without spin–orbit coupling. The plasma frequency is Drude's, unscreened. All electrons are taken to have one mean free path λ, which isn't calculated. Correlations that make electrons heavier are left out.", "These are the figures of the magnetic order that is given, and can change much with that order.", "The remaining notes are on the crystal's structure and ground state.", "r²SCAN puts the magnetic metals Cr, Fe and Co too low in energy beside many of their compounds, so one that has been made can seem unstable, most of all where that element is among its competing phases.", "r²SCAN can give a metal moments that are too large, or that the real one lacks, and can choose the wrong order."], "values": {"plasma_frequency_eV": 2.54, "rms_fermi_velocity_1e5_m_per_s": 2.16, "resistivity_times_mean_free_path_1e-16_ohm_m2": 17.6, "lowest_plasma_frequency_eV": 2.23, "highest_plasma_frequency_eV": 2.85, "resistivity_times_mean_free_path_along_best_axis_1e-16_ohm_m2": 14.5, "resistivity_times_mean_free_path_along_worst_axis_1e-16_ohm_m2": 21.9}, "structure": {"cell": {"a": 8.103, "b": 2.913, "c": 5.778, "beta": 124.31}, "sites": [["Cr", "4i", 0.0909, 0, 0.3586], ["Fe", "4i", 0.3239, 0, 0.9186], ["B", "4i", 0.3779, 0, 0.3402]], "relaxed_in": "r²SCAN", "starting_structure": "a calculated one from the Alexandria database"}, "ground_state": {"method": "r²SCAN", "program": "dft", "energy_above_hull_meV_per_atom": 99, "magnetic_order": "antiferromagnetic"}, "notes_on_the_results": {"notes": ["The plasma frequency is 2.85 eV along b, 2.48 at 13° from c and 2.23 at 13° from the normal to the bc plane, with a root mean square of 2.54. On their own k-mesh, these sums have 0.50 states per eV and atom at the Fermi level.", "The resistivity times λ is 14.5 × 10⁻¹⁶ Ω m² along b, 18.0 at 17° from c and 21.9 at 17° from the normal to the bc plane, with a harmonic mean of 17.6."]}, "run_times": {"this_property": ["r²SCAN single point with band energies, 6 runs (12 atoms, 750 k-points, spin-polarised): from 34 s (bands at 208 k-points) to 79 s (bands at 683 k-points) on 16 vCPUs, summing to 5.2 min.", "BoltzTraP2, band interpolation and Boltzmann transport, 3 runs (12 atoms, 12 bands): from 7 s (208 irreducible k-points) to 16 s (1,366 irreducible k-points) on 4 vCPUs (Intel Xeon), summing to 30 s.", "Together these used 85 vCPU-minutes."]}}